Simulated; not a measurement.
{"formula": "Y9In3N2", "space_group": "P-3m1", "property": "thermal expansion", "method": {"name": "the quasi-harmonic approximation to first order (Grüneisen's relation), by finite displacements in r²SCAN", "program": "The DFT code for the forces and stresses, with our own scripts for the phonons and their sums", "known_error": "In our test of r²SCAN on 24 metals, mostly elements, the mean coefficient near 300 K was typically 10% from the measured one, and nine in ten were within 27%, while along an axis r²SCAN and PBEsol differed by up to 7 × 10⁻⁶/K in seven metals, and by 17 in a layered one."}, "notes": ["The phonons are frozen waves at 2 special wavevectors, in supercells of up to 28 atoms, with the crystal pulled and pushed by up to 0.8%.", "The wavevectors were chosen by the learned potential PET-OMat, which gives 11.4 × 10⁻⁶/K for the mean coefficient, on a structure that the potential relaxed and DFT didn't. In our tests such a set typically missed a denser one's mean coefficient by 1%, and one time in ten by 4%, and an axis by three times as much.", "The modes and the stiffness are kept as at 0 K, so above 300 K a real crystal's coefficient usually rises further than these do.", "The full quasi-harmonic approximation, which lets the crystal soften as it swells, is no surer than the first order. Here it takes each frequency as a straight line in the strain, which raised its value by 1 to 8% in our test on seven cubic crystals.", "In our test, a finer set of wavevectors typically moved the Grüneisen parameter of a group of modes by under 0.1, but by up to 0.4, and its mean frequency by up to 6%.", "In a metal the axes are much less sure than their mean.", "Left out are defects, melting and other changes of phase, and any anharmonicity beyond the modes' shift with strain.", "The spins are held in their order of 0 K at every temperature, so the change of volume as that order is lost, as in Invar, is left out too, as is their heat capacity.", "Heat's excitation of an ion's low-lying d or f levels isn't calculated, so where such levels are unequally filled the axes can be far off.", "In our test of r²SCAN on magnetic metals, the mean coefficient was 1% too high for Fe, 18% too high for Co, 19% too low for Ni (against values from memory), and 2.4 times the measured one for Cr, which is near its Néel point.", "The electrons are smeared by 0.25 eV, which weakens any anomaly that comes from the Fermi surface.", "A mean coefficient is over the directions, and at one temperature unless a range is named. The bulk moduli are Reuss's bound. Those at 0 and 300 K are the static lattice's at those temperatures' volumes, so they have only the softening that comes from swelling. The modes are grouped by frequency, and their Grüneisen parameters are weighted by heat capacity. Those, the thermal pressures and any compliances are at the volume of 0 K with zero-point motion, and the mean coefficient is the thermal pressure over three times the modulus there."], "caution": "The crystal's structure or ground state is in some doubt; see the notes after the results.", "values": {"mean_linear_expansion_at_300_K_1e-6_per_K": 11.6, "expansion_by_axis_at_300_K_1e-6_per_K": {"a": 11.6, "b": 11.6, "c": 11.5}, "thermal_pressure_by_axis_at_300_K_MPa_per_K": {"a": 2.5, "b": 2.5, "c": 2.4}, "compliances_at_0_K_per_TPa": {"S11 + S12": 6.24, "S13": -1.55, "S33": 7.93}, "mean_linear_expansion_by_temperature_1e-6_per_K": {"100 K": 8.2, "200 K": 10.8, "300 K": 11.6, "400 K": 11.9, "500 K": 12.1, "700 K": 12.3, "1000 K": 12.4, "1300 K": 12.5}, "mean_linear_expansion_from_300_to_1000_K_1e-6_per_K": 12.2, "fully_quasi_harmonic_expansion_at_300_K_1e-6_per_K": 12.2, "mean_gruneisen_parameter_at_300_K": 1.5, "mean_frequency_by_third_of_the_modes_cm-1": {"lowest": 83, "middle": 124, "highest": 263}, "gruneisen_parameter_by_third_of_the_modes": {"lowest": 1.4, "middle": 1.6, "highest": 1.6}, "part_of_mean_expansion_by_third_of_the_modes_1e-6_per_K": {"lowest": 3.8, "middle": 4.1, "highest": 3.7}, "thermal_pressure_at_300_K_MPa_per_K": 2.4, "zero_point_swelling_percent_of_volume": 0.44, "volume_at_300_K_Å3_per_atom": 24.64, "density_at_300_K_g_per_cm3": 5.65, "static_bulk_modulus_GPa": 71, "bulk_modulus_at_0_K_GPa": 70, "bulk_modulus_at_300_K_GPa": 69, "heat_capacity_at_constant_pressure_at_300_K_J_per_K_mol_atoms": 24.4, "specific_heat_at_300_K_J_per_g_K": 0.291, "electrons_part_of_heat_capacity_J_per_K_mol_atoms": 0.5}, "structure": {"cell": {"a": 6.845, "c": 8.401}, "sites": [["Y", "3e", 0.5, 0, 0], ["Y", "6i", 0.1703, 0.8297, 0.3288], ["In", "1a", 0, 0, 0], ["In", "2d", "1/3", "2/3", 0.6656], ["N", "2d", "1/3", "2/3", 0.1629]], "relaxed_in": "r²SCAN", "starting_structure": "a calculated one from the Alexandria database"}, "ground_state": {"method": "r²SCAN", "program": "dft", "energy_above_hull_meV_per_atom": 41, "magnetic_order": "ferromagnetic"}, "notes_on_the_results": {"notes": ["No mode at these wavevectors has a negative Grüneisen parameter.", "In DFT the crystal passes our test of stability at the wavevectors that give these numbers, near the volume that zero-point motion gives it. It is stable throughout the zone in the learned potential PET-OMat, on a structure that the potential relaxed and DFT didn't.", "A separate calculation of its harmonic spectrum, by frozen waves, found no imaginary mode at its own wavevectors.", "The remaining notes are on the crystal's structure and ground state.", "DFT often gives a metal weak moments that the real one lacks, so this one's may not be real."]}, "run_times": {"this_property": ["The learned potential PET-OMat, relaxation, and quasi-harmonic phonons in supercells (14-atom unit cell): 75 s on 4 vCPUs (AMD EPYC).", "r²SCAN single point, 98 runs (spin-polarised): from 20 s (14 atoms, 144 k-points) to 7.2 min (28 atoms, 45 k-points) on 16 vCPUs, summing to 6.6 h.", "Together these used 106 vCPU-hours."]}}